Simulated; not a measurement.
{"formula": "MnTiO3", "space_group": "Cmcm", "property": "Bader charges", "method": {"name": "r²SCAN+U (U = 1.7 eV on Mn and 1.4 eV on Ti), with Bader's analysis of the density", "program": "our DFT code", "known_error": "In our tests on over 100 crystals, our DFT code's and VASP's mean charges of an element differed by 0.01 e in the median, and by about 0.3 e at most, in perchlorates, where our DFT code's match a calculation with all the electrons."}, "notes": ["Sites are numbered by element in the order of the structure's list, and are given only where an element's atoms differ by 0.05 e or more.", "A Bader charge is not an oxidation state: in a salt it's usually smaller, and in an alloy it also counts how the atoms share the space.", "Our own script averages the atoms' charges, and gives any maximum of the density on a bond between two like atoms of a non-metal or metalloid to those atoms.", "The remaining notes are on the crystal's structure and ground state.", "In our tests on oxides of divalent Mn or Ni, the gap in r²SCAN with a U was mostly too narrow, by up to 1.8 eV.", "r²SCAN+U can choose the wrong magnetic order, or give one to a crystal that really has none."], "caution": "The crystal's structure or ground state is in some doubt; see the notes after the results.", "values": {"mean_charges_e": {"Mn": 1.56, "Ti": 2.29, "O": -1.28}, "charges_of_unlike_sites_e": {"O1": -1.17, "O2": -1.34}, "mean_basin_volumes_Å3": {"Mn": 12.2, "Ti": 7.8, "O": 17.6}}, "structure": {"cell": {"a": 5.413, "b": 10.552, "c": 5.358}, "sites": [["Mn", "4c", 0, 0.087, 0.25], ["Ti", "4c", 0, 0.4352, 0.25], ["O", "4c", 0, 0.2733, 0.25], ["O", "8e", 0.2652, 0, 0]], "relaxed_in": "r²SCAN+U (U = 1.7 eV on Mn and 1.4 eV on Ti)", "starting_structure": "a calculated one from the Open Quantum Materials Database"}, "ground_state": {"method": "r²SCAN+U", "program": "our DFT code", "energy_above_hull_meV_per_atom": 86, "magnetic_order": "antiferromagnetic"}, "notes_on_the_results": {"notes": ["The basins leave out 5% of the cell, where the density is under 0.001 electrons per bohr³.", "The remaining notes are on the crystal's structure and ground state.", "The crystal lies 86 meV per atom above another structure of this formula, a measured one (COD 9007384) in space group R-3.", "In rougher runs, whose k-points may differ, another magnetic order lies only 1.2 meV per Mn above the one that is given, and has a gap in r²SCAN+U that is about 0.4 eV wider."]}, "run_times": {"this_property": ["Our DFT code, r²SCAN+U single point with Bader charges (20 atoms, 128 k-points, spin-polarised): 20 s on 16 vCPUs (AMD EPYC)."]}}